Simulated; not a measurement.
{"material": "K on ZnS(110)", "family": "semiconductors under one contact", "design": {"semiconductor": "ZnS", "face": "(110)", "contact": "K"}, "name": "K on ZnS(110)", "semiconductor": "ZnS", "semiconductor_face": "(110)", "contact": "K", "contact_structure": "bcc", "contact_space_group": "Im-3m", "spin": "none, so any magnetic order is left out", "terminating_element": null, "segregated_element": null, "method": "Periodic cells of alternating semiconductor and contact, each with two interfaces and its own orientation of the contact, which takes the strain. The learned potential PET-MAD chose each cell's endings and arrangement. Our DFT code then relaxed all but the semiconductor's middle in r²SCAN (PAW, 480 eV). A barrier joins r²SCAN's Fermi level to the bulk's HSE06 band edges through the electrostatic potential in that middle, with spin–orbit coupling in the valence edge. It and the interface energy are means of the cell's two interfaces. The interface energy is against the bulk semiconductor and the strained contact, whose strain energy is the learned potential's, at the chemical potentials given, which are in the middle of any range that is left free, and against the pure element for any added atoms. That with no reservoir has each cell at the potentials that favour it least, of those that the two crystals allow. A relaxation has settled once its forces are under 0.12 eV/Å and the next step promises under 0.03 eV, or once they are under 0.35 eV/Å and two steps have gained under 0.03 eV.", "check_against_measurements": {"summary": "The calculated electron barriers were compared with 84 published values, for cleanly laid metals and a few silicides on 16 semiconductors, and their difference between two semiconductors under one contact was 0.42 eV off (root mean square), or 0.38 eV without two partly finished cases. Diamond, SiC, GaN and ZnO were then set aside, as their barriers had been 0.6 to 1.2 eV off in separate checks of changing the contact, and on the other eleven it was 0.30 eV off, against 0.58 eV for predicting none, with barriers that were 0.16 eV too low on average, and nearly 0.4 eV on ZnS, ZnTe and CdTe. The difference between two contacts on one III–V crystal was worse than predicting none, and so was that between two nitrides or other such compounds on Si or Ge. On Ge, counting a later comparison, six of the seven contacts that were calculated under 0.35 eV measure 0.49 to 0.60. The ordered alloys, InAs, GaSb, AlSb, AlP, BP, BAs, BeTe, CdSe, the polar faces of CdS, compound contacts on any of these but Si and Ge, hole barriers, interface energies and the effect of changing the face are unchecked.", "properties": {"electron barrier": {"bar": "missed, with an error in a change of 0.42 eV, against a bar of 0.40 and 1.50 for predicting no change, once two partly finished cases are counted", "least_change_taken_as_resolved": "0.45 eV"}}, "failed": {"a barrier's change between two contacts on one III–V crystal": "an error in a change of 0.22 eV, against a bar of 0.40 and 0.17 for predicting no change", "a barrier's change between two nitrides or other such compounds on Si or Ge": "an error in a change of 0.36 eV, against a bar of 0.40 and 0.26 for predicting no change"}}, "notes": ["every interface is clean and at 0 K; the search lets the outer 3 to 4 Å of each crystal mix, which for a reactive metal can take up most or all of the contact, as that may be only 11 Å thick", "the search is short and can miss the lowest arrangement, and the barriers have no image lowering or band bending", "the k-mesh is shifted to leave out the zone's centre, so states at a band's very edge aren't sampled; a negative barrier means that the Fermi level lies in the band, and its size is rough", "VASP supplied the band edges' small steps from the k-mesh to the true extrema, and the spin–orbit shift"], "caution": "Some of these results are doubtful; see the notes after them.", "electron_barrier_eV": 0.04, "hole_barrier_eV": 3.31, "hse06_band_gap_eV": 3.36, "interface_energy_J_per_m2": -1.82, "interface_energy_with_no_reservoir_J_per_m2": -1.05, "values_are": "means over the cells", "cells_without_a_result": 0, "barrier_standard_error_eV": 0.14, "barrier_standard_error_is": "from the 0.14 eV by which such a contact's cells usually scatter", "chemical_potentials_against_the_elements_eV": {"Zn": -0.98, "S": -0.98, "K": 0.0}, "cells": [{"contact_face": "(110)", "contact_strains_percent": [0.9, 0.9], "area_angstrom2": 41.1, "formula": "K10S30Zn26", "electron_barrier_eV": 0.04, "hole_barrier_eV": 3.31, "interface_energy_J_per_m2": -1.82, "k_mesh": [6, 4, 1], "largest_force_eV_per_angstrom": 0.065, "relaxation_settled": true, "thickest_mixed_layer_angstrom": 4.5, "contact_atoms": 10, "contact_atoms_over_3.6_angstrom_from_the_semiconductors": 0, "structure_from_the_learned_potential": {"lattice_angstrom": [[0.0, 5.388, 0.0], [-7.62, 0.0, 0.0], [-4.676, -2.132, 36.323]], "species": ["S", "S", "Zn", "K", "K", "S", "K", "S", "Zn", "S", "Zn", "Zn", "Zn", "S", "S", "S", "S", "Zn", "Zn", "S", "S", "Zn", "Zn", "S", "S", "Zn", "Zn", "S", "S", "Zn", "Zn", "S", "S", "Zn", "Zn", "S", "S", "Zn", "Zn", "S", "S", "Zn", "Zn", "S", "S", "Zn", "Zn", "Zn", "Zn", "S", "S", "Zn", "S", "S", "Zn", "K", "S", "K", "K", "Zn", "S", "S", "K", "K", "K", "K"], "cartesian_positions_angstrom": [[-0.106, 1.009, -15.23], [-4.42, 4.477, -13.952], [-6.627, 4.952, -13.834], [-2.04, 1.311, -12.758], [-6.032, 2.085, -12.421], [-0.28, 4.385, -11.972], [-3.452, 3.844, -10.79], [-1.929, 1.389, -9.623], [0.009, 5.386, -9.737], [-5.694, 1.4, -9.594], [-3.817, 0.56, -8.685], [-1.806, 2.694, -7.634], [-5.802, 2.709, -7.626], [0.001, 4.117, -7.755], [-3.803, 3.993, -7.574], [-5.727, 1.355, -5.75], [-1.888, 1.353, -5.751], [-3.806, 0.021, -5.636], [0.003, -0.022, -5.72], [-3.81, 4.041, -3.81], [0.0, 4.041, -3.81], [-1.905, 2.694, -3.81], [-5.715, 2.694, -3.81], [-1.905, 1.347, -1.905], [-5.715, 1.347, -1.905], [0.0, 0.0, -1.905], [-3.81, 0.0, -1.905], [0.0, 4.041, 0.0], [-3.81, 4.041, 0.0], [-5.715, 2.694, 0.0], [-1.905, 2.694, 0.0], [-5.715, 1.347, 1.905], [-1.905, 1.347, 1.905], [-3.81, 0.0, 1.905], [0.0, 0.0, 1.905], [-3.81, 4.041, 3.81], [0.0, 4.041, 3.81], [-1.905, 2.694, 3.81], [-5.715, 2.694, 3.81], [-1.906, 1.357, 5.763], [-5.716, 1.327, 5.704], [-0.015, -0.001, 5.691], [-3.796, -0.001, 5.689], [-3.802, 4.046, 7.644], [-0.012, 4.054, 7.653], [-5.72, 2.71, 7.527], [-1.902, 2.688, 7.66], [-3.723, 5.402, 9.514], [-0.094, 5.382, 9.548], [-5.72, 1.299, 9.471], [-1.906, 1.417, 9.676], [-5.7, 3.244, 10.601], [-3.824, 4.118, 11.506], [-7.597, 4.067, 11.53], [-1.925, 2.679, 11.654], [-5.822, 1.031, 12.662], [-1.727, 1.724, 13.925], [-3.933, 3.787, 14.453], [-0.254, 4.482, 14.544], [-3.005, 0.99, 15.723], [-5.244, 1.286, 15.872], [-1.926, 4.94, 17.127], [-0.337, 2.154, 17.056], [-4.749, 4.107, 17.924], [-1.946, 5.044, 20.316], [-6.337, 1.637, 21.109]]}, "structure_relaxed_in_r2scan": {"lattice_angstrom": [[0.0, 5.388, 0.0], [-7.62, 0.0, 0.0], [-4.399, -1.883, 36.742]], "species": ["S", "S", "Zn", "K", "K", "S", "K", "S", "Zn", "S", "Zn", "Zn", "Zn", "S", "S", "S", "S", "Zn", "Zn", "S", "S", "Zn", "Zn", "S", "S", "Zn", "Zn", "S", "S", "Zn", "Zn", "S", "S", "Zn", "Zn", "S", "S", "Zn", "Zn", "S", "S", "Zn", "Zn", "S", "S", "Zn", "Zn", "Zn", "Zn", "S", "S", "Zn", "S", "S", "Zn", "K", "S", "K", "K", "Zn", "S", "S", "K", "K", "K", "K"], "cartesian_positions_angstrom": [[-0.044, 1.03, -15.18], [-4.404, 4.563, -13.754], [-6.627, 4.955, -13.798], [-2.056, 1.345, -12.828], [-5.975, 2.108, -12.496], [-0.299, 4.369, -11.919], [-3.386, 3.945, -10.768], [-1.906, 1.378, -9.623], [0.024, 5.369, -9.786], [-5.695, 1.371, -9.608], [-3.805, 0.666, -8.556], [-1.822, 2.663, -7.657], [-5.796, 2.678, -7.668], [-0.002, 4.094, -7.737], [-3.806, 3.976, -7.567], [-5.736, 1.352, -5.72], [-1.878, 1.347, -5.714], [-3.809, 0.025, -5.68], [0.005, -0.029, -5.748], [-3.81, 4.041, -3.81], [0.0, 4.041, -3.81], [-1.905, 2.694, -3.81], [-5.715, 2.694, -3.81], [-1.905, 1.347, -1.905], [-5.715, 1.347, -1.905], [0.0, 0.0, -1.905], [-3.81, 0.0, -1.905], [0.0, 4.041, 0.0], [-3.81, 4.041, 0.0], [-5.715, 2.694, 0.0], [-1.905, 2.694, 0.0], [-5.715, 1.347, 1.905], [-1.905, 1.347, 1.905], [-3.81, 0.0, 1.905], [0.0, 0.0, 1.905], [-3.81, 4.041, 3.81], [0.0, 4.041, 3.81], [-1.905, 2.694, 3.81], [-5.715, 2.694, 3.81], [-1.907, 1.353, 5.733], [-5.716, 1.331, 5.696], [-0.018, -0.002, 5.712], [-3.794, -0.004, 5.712], [-3.789, 4.031, 7.615], [-0.028, 4.033, 7.612], [-5.72, 2.709, 7.56], [-1.907, 2.66, 7.673], [-3.74, 5.357, 9.555], [-0.082, 5.332, 9.566], [-5.722, 1.27, 9.445], [-1.907, 1.376, 9.65], [-5.704, 3.354, 10.434], [-3.827, 4.08, 11.522], [-7.621, 4.017, 11.517], [-1.95, 2.653, 11.688], [-5.959, 1.112, 12.577], [-1.723, 1.72, 13.873], [-4.035, 3.704, 14.521], [-0.239, 4.471, 14.59], [-3.071, 0.913, 15.61], [-5.325, 1.109, 15.615], [-2.071, 4.857, 17.03], [-0.36, 2.057, 17.106], [-4.873, 4.631, 18.279], [-1.649, 4.761, 20.32], [-6.144, 1.925, 21.352]]}}], "notes_on_the_results": {"notes": ["in cell 1 the two interfaces together are rich in the semiconductor's anions, as the search could choose among a face's endings and add atoms; a real contact with fewer to draw on could have another barrier", "in cell 1 none of the contact's atoms is clear of the semiconductor's, so the Fermi level is the reacted layer's, which needn't be a metal", "at electron barriers under 0.21 eV the Fermi level is inside r²SCAN's own conduction band, whose electrons may hold the barrier up", "in its cell the two crystals have mixed, so the interface isn't abrupt: the barrier there is that of the mixed layer found, and not of the contact's own crystal and face, and the interface energy includes the heat of that reaction, as far as this thin cell and short search let it go", "the search could add or remove atoms at the chemical potentials given, as if from a reservoir, and the interface energy includes what that gained; had the two crystals been their only source, with pure elements left over, the same cells would give −1.05 J/m², or less if those elements reacted in turn", "in cell 1 the thin contact has sheared, changed its structure or lost its order, as most atoms in its middle have left its crystal's sites, and the interface energy includes what that gained", "the calculated gap is 0.2 to 0.4 eV narrower than the measured one"]}, "run_times": ["structure search with the learned potential PET-MAD (66 atoms): 389 s on 16 vCPUs (AMD EPYC).", "r²SCAN relaxation in our DFT code (66 atoms): 78 s on 16 vCPUs (AMD EPYC).", "r²SCAN single point in our DFT code (66 atoms): 146 s on 16 vCPUs (AMD EPYC)."]}